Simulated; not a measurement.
{"formula": "LaS", "space_group": "Fm-3m", "property": "the elastic constants, and the bulk, shear and Young's moduli", "method": {"name": "small strains, starting from the crystal as relaxed in r²SCAN+rVV10", "program": "our DFT code", "run_in": "r²SCAN+rVV10", "as_run": ["Our DFT code strained the relaxed crystal, in r²SCAN+rVV10."], "in_general": "The cell is strained slightly along each independent direction, its atoms are relaxed, and the elastic constants are read from the stresses, in the ground state's own method and magnetic order. The moduli are Hill's means for a dense polycrystal at 0 K. They say how a perfect crystal gives at first, and nothing of when it yields or breaks. Our DFT code, VASP or ABINIT gives the forces and stresses, and our own scripts fit the constants to them. Outside our DFT code they also relax the atoms, and they correct VASP's stress for its cutoff."}, "notes": ["Our DFT code strained the relaxed crystal, in r²SCAN+rVV10."], "caution": "Some of these results are doubtful; see the notes after them.", "values": {"bulk_modulus_in_GPa": 88, "shear_modulus_in_GPa": 42, "Young's_modulus_in_GPa": 109}, "structure": {"cell": {"a": 5.866}, "sites": [["La", "4a", 0, 0, 0], ["S", "4b", 0.5, 0.5, 0.5]], "relaxed_in": "r²SCAN+rVV10", "starting_structure": "a measured one from the Crystallography Open Database"}, "notes_on_the_results": {"notes": ["Elastic constants in GPa (atoms relaxed under strains of about 2%): C₁₁ = 212, C₁₂ = 25.9, C₄₄ = 23.4.", "A polycrystal, by Hill's mean: bulk modulus 87.8 GPa, shear modulus 42.3 GPa, Young's modulus 109 GPa, Poisson's ratio 0.29. The crystal is so anisotropic that the mean is only a rough guide, since Reuss's and Voigt's bounds put the shear modulus between 33.4 and 51.2 GPa."]}, "run_times": {"this_calculation": ["Our DFT code, r²SCAN+rVV10 relaxation in a fixed cell for the elastic constants, 2 runs (2 atoms, 20×20×20 k-mesh, 1 step): 12 to 25 s each on 16 vCPUs (Intel Xeon)."]}}